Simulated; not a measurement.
{"formula": "Ta8Nb2Al", "space_group": "P-1", "property": "orbital make-up of the electronic states", "method": {"name": "r²SCAN, with Löwdin's projections of the states", "program": "our DFT code", "known_error": "In our tests on 61 crystals, our DFT code and VASP agreed within 0.05 eV on a centre and 1 point on a share nine times in ten, but another choice of orbitals often changes a share by 10 to 60% of itself, and typically moves a centre by 0.1 eV, or by 0.3 for an early metal's d and 0.7 for a metal's p."}, "notes": ["Our DFT code projects the states on free atoms' orbitals, made orthogonal by Löwdin's method, and our own script averages over energy, so counts and shares are approximate.", "A shell's centre is the mean energy of the middle 80% of its filled states, over all its element's atoms, and its marks are the means around their 10% and 90% points. Its count includes its share of the bonds, so a formally empty shell has one too.", "Energies are from the Fermi level, and states are counted down to −17 eV. A shell may have gaps between its marks, so its centre is a mean and needn't be a level. Weight in a distant band can pull a mark far out, and the centre too.", "Densities of states are of both spins, and are converged to about 5%, except beside narrow peaks and in dips. Those at the Fermi level are averaged over about 0.1 eV, so beside a steep edge they take in its tail.", "The rest of the states lies in shells that aren't named, such as most elements' outer s, or in no orbital, as between the atoms. Most metals' empty p shells aren't projected on, so their neighbours' counts and shares take in part of that weight.", "These states are calculated without spin–orbit coupling, which would split Ta 5d."], "values": {"filled_shells": {"Ta 5d": {"electrons_per_atom": 4.0, "centre_eV": -1.8, "lower_mark_eV": -3.9, "upper_mark_eV": -0.4}, "Nb 4d": {"electrons_per_atom": 4.3, "centre_eV": -1.73, "lower_mark_eV": -3.6, "upper_mark_eV": -0.4}, "Al 3p": {"electrons_per_atom": 2.4, "centre_eV": -3.11, "lower_mark_eV": -6.2, "upper_mark_eV": -0.7}}, "states_at_the_fermi_level_per_eV_per_atom": 1.08, "mean_states_per_eV_per_atom_in_ranges_from_the_fermi_level": {"−1.5 to 0 eV": 1.32, "−0.3 to 0 eV": 1.16, "0 to 0.3 eV": 0.99, "0 to 1.5 eV": 0.61}, "shares_at_the_fermi_level_percent": {"Ta 5d": 69, "Nb 4d": 15, "Al 3p": 2, "the rest": 14}, "states_at_the_fermi_level_per_eV_per_atom_of_its_element": {"Ta 5d": 1.03, "Nb 4d": 0.92, "Al 3p": 0.21}}, "structure": {"cell": {"a": 2.851, "b": 7.167, "c": 9.749, "alpha": 92.11, "beta": 95.99, "gamma": 97.58}, "sites": [["Ta", "2i", 0.1754, 0.6358, 0.9099], ["Ta", "2i", 0.2576, 0.4519, 0.3637], ["Ta", "2i", 0.3549, 0.2725, 0.8185], ["Ta", "2i", 0.4503, 0.0916, 0.273], ["Nb", "2i", 0.0823, 0.8164, 0.4521], ["Al", "1a", 0, 0, 0]], "relaxed_in": "r²SCAN", "starting_structure": "a calculated one from the Alexandria database"}, "ground_state": {"method": "r²SCAN", "program": "our DFT code", "energy_above_hull_meV_per_atom": 56, "magnetic_order": "none"}, "notes_on_the_results": {"notes": ["Within 1.5 eV of the Fermi level the density of states, per eV and atom and averaged over about 0.1 eV, is highest (1.52) at the lower end of that range. Within 1.5 eV of the Fermi level it is lowest (0.39) at +1.00 eV."]}, "run_times": {"this_property": ["Our DFT code, r²SCAN single point with density of states (11 atoms, 260 k-points, 1,610-point k-mesh for the density of states): 72 s on 16 vCPUs (AMD EPYC)."]}}